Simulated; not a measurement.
{"formula": "TaNi4P2", "space_group": "P4_2/mnm", "property": "plasma frequency and Fermi velocity", "method": {"name": "r²SCAN", "program": "The DFT code and BoltzTraP2 26.3.1", "known_error": "In our tests on 28 metals, its plasma frequencies missed the measured ones by 13% in the median and were mostly too high, most of all in the magnets Fe and FeSn, at 1.7 and 2.6 times the measured."}, "notes": ["BoltzTraP2 interpolated the bands from 140 irreducible k-points. The sums over the Fermi surface are at 300 K, without spin–orbit coupling. The plasma frequency is Drude's, unscreened. All electrons are taken to have one mean free path λ, which isn't calculated. Correlations that make electrons heavier are left out."], "structure": {"cell": {"a": 6.782, "c": 3.502}, "sites": [["Ta", "2a", 0, 0, 0], ["Ni", "8i", 0.1705, 0.5809, 0], ["P", "4f", 0.2783, 0.2783, 0]], "relaxed_in": "r²SCAN", "starting_structure": "a calculated one, made by putting other elements into a structure from the Materials Project or the Crystallography Open Database and relaxing it with the learned potential PET-OMat"}, "values": {"plasma_frequency_eV": 2.78, "rms_fermi_velocity_1e5_m_per_s": 2.25, "resistivity_times_mean_free_path_1e-16_ohm_m2": 16.2, "lowest_plasma_frequency_eV": 2.68, "highest_plasma_frequency_eV": 2.97, "resistivity_times_mean_free_path_along_best_axis_1e-16_ohm_m2": 15.1, "resistivity_times_mean_free_path_along_worst_axis_1e-16_ohm_m2": 16.8}, "ground_state": {"method": "r²SCAN", "program": "dft", "energy_above_hull_meV_per_atom": 2, "magnetic_order": "none"}, "notes_on_the_results": {"notes": ["The plasma frequency is 2.68 eV in the ab plane and 2.97 along c, with a root mean square of 2.78. On their own k-mesh, these sums have 0.67 states per eV and atom at the Fermi level.", "The resistivity times λ is 16.8 × 10⁻¹⁶ Ω m² in the ab plane and 15.1 along c, with a harmonic mean of 16.2."]}, "run_times": {"this_property": ["r²SCAN single point with band energies (14 atoms, 256 k-points, bands at 60 k-points): 19 s on 4 vCPUs (AMD EPYC).", "r²SCAN single point with band energies, 2 runs (14 atoms, 256 k-points): 10 s (bands at 140 k-points) and 22 s (bands at 320 k-points) on 16 vCPUs (AMD EPYC).", "BoltzTraP2, band interpolation and Boltzmann transport, 2 runs (14 atoms): 4 s (8 bands, 60 irreducible k-points) and 5 s (9 bands, 140 irreducible k-points) on 4 vCPUs (AMD EPYC).", "Together these used 10 vCPU-minutes."]}}